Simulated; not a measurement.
{"formula": "DySI", "space_group": "Pmmn", "property": "band gap under pressure", "method": {"name": "r²SCAN+rVV10, from cells of slightly less and more volume with the shape and atoms relaxed, at 0 K", "program": "our DFT code", "known_error": "In our tests of r²SCAN on nine mostly stiff crystals without moments, the gap's dE/d ln V was on average 1.0 eV from the measured one and its dE/dP 7 meV per GPa, though a soft crystal's error per GPa can be many times that; none of those tests used our PAW files with 4f in the core."}, "notes": ["Its molecules, chains or layers are only weakly bound to one another, so the modulus, and any slope per GPa, is rough.", "With 4f held in the core, the band edges are those of the other electrons, and the real crystal may have a 4f level between them.", "The slopes leave out spin–orbit coupling, which can change them.", "The remaining notes are on the crystal's structure and ground state.", "Dy is calculated as trivalent, with its 4f electrons held in the core, so their moment and levels are left out. Its PAW file is pslibrary's, regenerated with an added f projector that was set by agreement with VASP.", "The gap in r²SCAN+rVV10 is usually too narrow, but the 4f levels that are left out, above all Pr's and Tb's, can really lie inside a wide gap, and make the real one narrower still.", "With spin–orbit coupling a gap in r²SCAN+rVV10 is usually too narrow, so it needn't be nearer the real one than the gap without.", "The ground state's values with spin–orbit coupling are our DFT code's without it, plus the changes that VASP finds in r²SCAN, since our DFT code can't add it with our PAW files that hold 4f electrons in the core."], "caution": "Some of these results are doubtful; see the notes after them.", "structure": {"origin_choice": 2, "cell": {"a": 4.158, "b": 5.33, "c": 9.15}, "sites": [["Dy", "2a", 0.25, 0.25, 0.1219], ["S", "2b", 0.25, 0.75, 0.0717], ["I", "2b", 0.25, 0.75, 0.6379]], "relaxed_in": "r²SCAN+rVV10", "starting_structure": "a calculated one from the Materials Project"}, "values": {"gap_slope_with_pressure_meV_per_GPa": null, "gap_slope_with_log_volume_eV": null, "least_direct_gap_slope_with_log_volume_eV": 2.62, "hydrostatic_bulk_modulus_GPa": 15.3}, "ground_state": {"method": "r²SCAN+rVV10", "program": "our DFT code", "energy_above_hull_meV_per_atom": 0, "band_gap_eV": 2.93, "band_gap_with_spin_orbit_eV": 2.75, "magnetic_order_without_4f_moments": "none"}, "notes_on_the_results": {"notes": ["With 2% less and more volume (steps of 0.02 in ln V), and the shape and atoms relaxed, the pressure changes by +0.34 and −0.28 GPa, which is a bulk modulus of 15.3 GPa. Each 1% of volume changes a by 0.10%, b by 0.02% and c by 0.88%.", "The r²SCAN+rVV10 gap changes by −93 meV when squeezed and by +57 meV when stretched. Those make no single slope, as the top of the valence bands moves to another k-point when stretched. The squeezed side alone gives a dE/d ln V of 4.67 eV and the stretched side 2.84, and neither counts as a result.", "The least direct gap changes by −54 meV when squeezed and by +51 meV when stretched, so its dE/d ln V is 2.62 eV and its dE/dP is −170.9 meV per GPa.", "The remaining notes are on the crystal's structure and ground state.", "The ground state's band edges weren't searched for again with spin–orbit coupling, so its gap with that may be too wide."]}, "run_times": {"this_property": ["Our DFT code, r²SCAN+rVV10 relaxation in a fixed cell, 6 runs (6 atoms, 180 k-points): from 6 s (1 step) to 13 s (5 steps) on 16 vCPUs (AMD EPYC), summing to 59 s.", "Our DFT code, r²SCAN+rVV10 single point with band energies, 3 runs (6 atoms, 48 k-points, bands at 59 k-points): 9 to 12 s each on 4 vCPUs (AMD EPYC), summing to 30 s.", "Together these used 18 vCPU-minutes."]}}